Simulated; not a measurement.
{"formula": "KRe2O4F7", "space_group": "P2/c", "property": "relaxed structure and formation energy", "method": {"name": "r²SCAN+rVV10", "program": "our DFT code", "known_error": "On layered crystals in our tests, it missed measured formation enthalpies by 0.08 eV per atom and volumes by 1.9% on average; but in 131 F-rich crystals, r²SCAN+rVV10, mostly without a U, made every volume smaller than the measured one, by 6% on average. Its competing phases and elements may have used any of our builds. Put on one zero, their energies agreed within 0.13 meV per atom in nine of ten, but about one magnetic run in fifty ended in another state."}, "notes": ["A learned potential took the relaxation's first steps, and DFT finished it. No distortion of lower symmetry was looked for, except any that an order of spins or orbitals brings, so the crystal may be unstable against one.", "The values with spin–orbit coupling rest on a further run, with no atom moved. All the others leave it out. In our tests on six compounds, our DFT code and VASP differed by 0.01 eV per atom on average in the coupling's effect on the formation energy.", "The hull is built from a list of measured and predicted phases of these elements, in the same method. Most of those were relaxed by a learned potential and then loosely by DFT, which in a few left the potential's cell as it was.", "In our tests the cohesive energies of 22 transition metals missed by 0.4 eV per atom on average, and a compound carries its elements' errors in proportion.", "A label such as O1 counts that element's sites, in the structure's order.", "The formation energy is relative to bcc K, hcp Re, O₂ molecules and F₂ molecules.", "Our list of phases has no other structure of this formula, so none was compared.", "The gap of a halide in r²SCAN+rVV10 is typically 25 to 35% too narrow, by our tests."], "structure": {"cell": {"a": 5.413, "b": 4.932, "c": 14.883, "beta": 105.39}, "sites": [["K", "2e", 0, 0.1629, 0.25], ["Re", "4g", 0.3737, 0.2563, 0.6085], ["O", "4g", 0.2502, 0.3907, 0.5028], ["O", "4g", 0.3615, 0.0926, 0.9032], ["F", "2f", 0.5, 0.8989, 0.25], ["F", "4g", 0.1183, 0.3799, 0.6682], ["F", "4g", 0.1736, 0.0564, 0.0941], ["F", "4g", 0.4501, 0.4386, 0.3351]], "relaxed_in": "r²SCAN+rVV10", "before_relaxation": {"source": "a measured one from the Crystallography Open Database", "space_group": "P2/c", "cell": {"a": 5.499, "b": 5.153, "c": 15.226, "beta": 105.38}, "sites": [["K", "2e", 0, 0.1776, 0.25], ["Re", "4g", 0.3689, 0.2616, 0.6128], ["O", "4g", 0.2482, 0.3697, 0.5072], ["O", "4g", 0.3714, 0.0859, 0.9016], ["F", "2f", 0.5, 0.8832, 0.25], ["F", "4g", 0.1159, 0.384, 0.6658], ["F", "4g", 0.1844, 0.0456, 0.104], ["F", "4g", 0.4514, 0.4611, 0.3381]]}}, "values": {"formation_energy_eV_per_atom": -2.362, "energy_above_hull_meV_per_atom": 0, "cohesive_energy_eV_per_atom": 4.83, "band_gap_eV": 3.57, "gap_is_direct": true, "least_direct_gap_eV": 3.57, "density_g_per_cm3": 5.27, "volume_Å3_per_atom": 13.68, "magnetic_order": "none", "formation_energy_with_spin_orbit_eV_per_atom": -2.35, "band_gap_with_spin_orbit_eV": 3.5, "least_direct_gap_with_spin_orbit_eV": 3.5, "dimensions_of_bonding": 2, "is_polar": false, "nearest_neighbours_Å": {"Re–O": 1.67, "Re–F": 1.86, "K–F": 2.72}, "neighbours": {"K": "10 F at 2.72 to 3.08 Å and 2 O at 2.87 Å [KF₁₀O₂ anticuboctahedron]", "Re": "2 O at 1.67 and 1.69 Å and 4 F (2 at 1.86, 1 at 1.93 and 1 at 2.17 Å) [ReO₂F₄ octahedron, uneven bonds, angles 75 to 103°]", "O1": "1 Re at 1.67 Å", "O2": "1 Re at 1.69 Å and 1 K at 2.87 Å", "F1": "2 Re at 2.17 Å (139° apart) and 2 K at 3.00 Å", "F2": "1 Re at 1.93 Å and 2 K at 2.72 and 3.08 Å", "F3 and F4": "1 Re at 1.86 Å and 1 K at 2.77 to 2.78 Å"}, "shortest_distances_of_other_pairs_Å": {"K–Re": 3.88}, "lowest_mixture_of_other_formulas": [{"formula": "KRe4O8F13", "space_group": "C2", "share_of_atoms": 0.619, "formation_energy_eV_per_atom": -2.268, "structure_is_from": "the Materials Project"}, {"formula": "KReO2F4", "space_group": "P-42_1m", "share_of_atoms": 0.381, "formation_energy_eV_per_atom": -2.445, "structure_is_by_analogy": true}], "energy_above_that_mixture_meV_per_atom": -27}, "measured": ["Measured at an unlisted temperature: a = 5.499 Å, b = 5.153 Å, c = 15.226 Å and β = 105.38° (Inorganic Chemistry, 1999; COD 4321983). The relaxed volume is 7.9% smaller. In the measured cell, the relaxed fractional coordinates put every atom within 0.16 Å of its measured place."], "notes_on_the_results": {"notes": ["Its volume ends 8% smaller than in the measured structure from which it began. The calculation leaves out thermal and zero-point expansion.", "Through its 2 O and 4 F, Re shares a corner with 1 Re (Re–F–Re 139°). That count leaves out K.", "The strongest bonds, judged by their lengths, form layers, and the shortest contact between those is O–F at 2.88 Å.", "No moments survive from a start with parallel spins.", "The band gap is direct, at the zone-boundary point k = (0, 0.5, 0). Here k is in the reciprocal axes of the conventional cell."]}, "run_times": {"relaxation_and_ground_state": ["The learned potential PET-MAD, first guess at the structure, which DFT may not use (28 atoms): 14 s on 4 vCPUs (Intel Xeon).", "Our DFT code, r²SCAN+rVV10 single point (28 atoms, 30 k-points, spin-polarised): 12 s on 16 vCPUs (AMD EPYC).", "Our DFT code, r²SCAN+rVV10 single point (28 atoms, 18 k-points): 11 s on 4 vCPUs (AMD EPYC).", "Our DFT code, r²SCAN+rVV10 relaxation, 2 runs (28 atoms): 12 s (100 k-points, 2 steps) and 20 s (30 k-points, 9 steps) on 16 vCPUs (AMD EPYC).", "Our DFT code, r²SCAN+rVV10 single point with band energies, 3 runs (28 atoms, 32 k-points): from 10 s (bands at 19 k-points) to 15 s (bands at 82 k-points) on 16 vCPUs (AMD EPYC), summing to 36 s.", "Our DFT code, r²SCAN+rVV10+SOC single point with band energies (28 atoms, 18 k-points, bands at 10 k-points): 23 s on 16 vCPUs (AMD EPYC).", "Together these used 29 vCPU-minutes."]}}